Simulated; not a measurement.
{"formula": "MgB2", "space_group": "P6/mmm", "property": "sound speeds, the Debye temperature, and rough estimates of the thermal conductivity", "method": {"name": "Christoffel's equation for sound, starting from the crystal as relaxed in BEEF-vdW", "program": "VASP 6.6.1", "run_in": "BEEF-vdW", "by_quantity": ["Debye temperature, longitudinal speed of sound, transverse speed of sound: BEEF-vdW, from the elastic constants"], "in_general": "The elastic constants, from strained cells in the ground state's own method, give the speeds and the Debye temperature. Cahill's model gives the conductivity of a glass, and Slack's formula a rough one for the crystal, with no scattering calculated and the anharmonicity guessed from Poisson's ratio. In our test on 51 measured crystals, with r²SCAN's elastic constants, Slack's was typically off by a factor of 2.6, either way. The ground state's own program gives the stresses. Our own scripts fit the elastic constants to them, and apply the published formulas."}, "structure": {"cell": {"a": 3.079, "c": 3.525}, "sites": [["Mg", "1a", 0, 0, 0], ["B", "2d", "1/3", "2/3", 0.5]], "relaxed_in": "BEEF-vdW", "starting_structure": "a measured one from the Crystallography Open Database"}, "values": {"longitudinal_sound_speed_of_a_polycrystal_in_km/s": 10.87, "shear_sound_speed_of_a_polycrystal_in_km/s": 6.78, "Debye_mean_of_the_sound_speeds_in_km/s": 7.28, "highest_sound_speed_in_any_direction_in_km/s": 12.73, "lowest_sound_speed_in_any_direction_in_km/s": 5.27, "acoustic_impedance_of_a_polycrystal_in_MRayl": 28.6, "Debye_temperature_from_the_elastic_constants_in_K": 1019, "least_lattice_thermal_conductivity_at_300_K_by_Cahill's_model_in_W/(m_K)": 1.74, "lattice_thermal_conductivity_at_300_K_by_Slack's_formula_in_W/(m_K)": null}, "notes_on_the_results": {"notes": ["Sound, from the elastic constants by VASP's BEEF-vdW: in a polycrystal 10.87 km/s lengthwise and 6.78 in shear, from a bulk modulus of 150 GPa, a shear modulus of 121 GPa and a density of 2.64 g/cm³. Its acoustic impedance is 28.6 MRayl.", "The three waves' speeds in km/s are 12.73, 8.37 and 5.27 along a; 10.08, 5.27 and 5.27 along c. Over all directions they range from 5.27 to 12.73.", "Debye temperature: 1019 K, from a mean speed of 7.28 km/s, which is over the single crystal's directions and weights the slowest waves most.", "Cahill's model gives 1.74 W/(m K) at 300 K for the conductivity that its lattice would have as a glass, which is roughly the least that it could have.", "In BEEF-vdW it is a metal, whose electrons carry and scatter heat, so Slack's estimate is left out."]}, "run_times": {"this_calculation": ["The learned potential PET-OMat, finite-difference Hessian to precondition DFT's relaxation, 4 runs (3 atoms): 1 to 11 s each on 4 vCPUs (AMD EPYC), summing to 20 s.", "VASP, BEEF-vdW relaxation in a fixed cell for the elastic constants, 4 runs (3 atoms, 12,096 k-points): from 53 s (1 step) to 3.9 min (3 steps) on 16 vCPUs (AMD EPYC), summing to 8.7 min.", "Together these used 2.3 vCPU-hours."]}}